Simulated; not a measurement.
{"formula": "Rb2OsCl6", "space_group": "I4/mmm", "property": "electric field gradients and quadrupole couplings", "method": {"name": "r²SCAN+rVV10", "program": "dft", "known_error": "These runs use the DFT code's usual PAW data, as the ground state did."}, "notes": ["The gradients are for atoms at rest. Vzz is the tensor's principal value of largest size. A coupling is the size of eQVzz/h, for the isotope's tabulated quadrupole moment Q (Stone, IAEA, INDC(NDS)-0833, 2021). A site's number counts its element's sites in the structure's order.", "Spin–orbit coupling is left out, which can move the gradients at and beside Os. In our tests it moved some heavy elements' by next to nothing, and Bi's in Bi₂Se₃ by over half.", "We haven't compared a gradient at Os with measurement, so the known error doesn't cover it.", "The gradients are those of the magnetic state, whose order, uneven filling of the orbitals or slight distortion can give a site a gradient or an asymmetry that the structure's symmetry forbids. Where it makes a site's atoms differ, the largest is given. An NQR line leaves out the hyperfine field of that order, which would split it.", "The gradient at Os depends on how its open d shell is filled, which spin–orbit coupling, left out here, can change. In our tests on four salts of Fe with nearly degenerate d orbitals, the splittings were mostly 1.6 to 3 times too large.", "The remaining notes are on the crystal's structure and ground state.", "The ground state's two gaps alone don't show whether spin–orbit coupling has inverted the bands.", "Without a U, the gap in r²SCAN+rVV10 of a compound with moments on an open d shell can be several times too narrow.", "With spin–orbit coupling a gap in r²SCAN+rVV10 is usually too narrow, unless the bands are inverted, so it needn't be nearer the real one than the gap without.", "The magnetic orders were compared without spin–orbit coupling, which is strong on Os, and can change which is lowest.", "r²SCAN+rVV10 can choose the wrong magnetic order, or give one to a crystal that really has none."], "caution": "The crystal's structure or ground state is in some doubt; see the notes after the results.", "values": {"sites": {"Rb": {"Vzz_1e21_V_per_m2": -0.97, "asymmetry": 0.0, "isotope": "87Rb", "quadrupole_coupling_size_MHz": 3.14, "highest_NQR_line_MHz": 1.57}, "Os": {"Vzz_1e21_V_per_m2": 35.0, "asymmetry": 0.0, "Vzz_axis": "along c (towards a neighbouring Cl)", "isotope": "189Os", "quadrupole_coupling_size_MHz": 729, "highest_NQR_line_MHz": 364}, "Cl1": {"Vzz_1e21_V_per_m2": 16.0, "asymmetry": 0.0, "isotope": "35Cl", "quadrupole_coupling_size_MHz": 31.6, "highest_NQR_line_MHz": 15.8}, "Cl2": {"Vzz_1e21_V_per_m2": 17.6, "asymmetry": 0.29, "isotope": "35Cl", "quadrupole_coupling_size_MHz": 34.7, "highest_NQR_line_MHz": 17.6}}}, "structure": {"cell": {"a": 7.098, "c": 9.418}, "sites": [["Rb", "4d", 0, 0.5, 0.25], ["Os", "2a", 0, 0, 0], ["Cl", "4e", 0, 0, 0.2451], ["Cl", "8h", 0.2349, 0.2349, 0]], "relaxed_in": "r²SCAN+rVV10", "starting_structure": "a calculated one, made by putting other elements into a structure from the Materials Project or the Crystallography Open Database and relaxing it with the learned potential PET-OMat"}, "ground_state": {"method": "r²SCAN+rVV10", "program": "dft", "energy_above_hull_meV_per_atom": 0, "magnetic_order": "antiferromagnetic"}, "notes_on_the_results": {"notes": ["By Löwdin's projections in the DFT code, Os's d orbitals hold 6.36 electrons, and dxy + dx²−y² − (dxz + dyz)/2 − dz² is +0.65, with z along the axis of Vzz. These counts move charge from anions to cations, so they compare only between sites with like neighbours, and to about 0.03 electron. A positive imbalance makes Vzz more positive, but uneven p orbitals, which aren't counted, often outweigh it.", "The remaining notes are on the crystal's structure and ground state.", "The crystal's relaxation began in space group Fm-3m with 9 atoms in the primitive cell, and didn't keep that symmetry.", "By the formula's charges, its Os has four 5d electrons, and in an octahedron spin–orbit coupling usually leaves such an ion with no moment (J = 0). So the real crystal may well have no moments on Os, and no order of them. In our tests K₂OsBr₆ and Ba₂YIrO₆ kept their moments even with the coupling, though both are really non-magnetic (Warzanowski et al., doi:10.1103/PhysRevB.108.125120, 2023; and Hammerath et al., arXiv:1707.06027, 2017)."]}, "run_times": {"this_property": ["r²SCAN+rVV10 single point with electric field gradients (18 atoms, 96 k-points, spin-polarised): 80 s on 4 vCPUs (Intel Xeon).", "r²SCAN+rVV10 single point (18 atoms, 96 k-points, spin-polarised): 31 s on 16 vCPUs (Intel Xeon).", "Together these used 14 vCPU-minutes."]}}